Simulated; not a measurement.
{"formula": "CaPt6Ga12", "space_group": "R-3m", "property": "optical response and colour of a metal", "method": {"name": "r²SCAN", "program": "dft", "known_error": "In our tests on 21 metals, its reflectance near 633 nm missed the measured one by 4 percentage points in the median, but by 19 to 28 in copper, TiN and AuAl₂, and in an earlier test by 38 in VN."}, "notes": ["The spectrum is that of independent particles, without local fields or spin–orbit coupling. The free electrons' damping isn't calculated, but taken as 0.1 eV. The transitions between bands are smeared by 0.1 eV, and their lifetimes, which would smooth peaks and dips, are left out.", "A reflectance is a flat surface's at normal incidence, and the colour is that of its mirror reflection in daylight. They and ε are means over polarisations. The film is free-standing and has that mean ε, and the sunlight is AM1.5G. The sphere is far smaller than the wavelength, and a value for a range is a mean over photon energy.", "The lowest plasmon is taken as the first energy at which ε₁ rises through zero with an ε₂ under 2, or under 5 if that zero is sharp. The strongest peak of energy loss can lie far higher. Over 8 eV ε₁ often grazes zero, so the plasmon can be many eV wide, and another zero could have counted. Its energy hasn't been tested against measurement."], "structure": {"cell": {"a": 11.336, "c": 8.732}, "sites": [["Ca", "3a", 0, 0, 0], ["Pt", "18h", 0.1428, 0.8572, 0.5726], ["Ga", "18g", 0.3886, 0, 0.5], ["Ga", "18h", 0.0845, 0.9155, 0.3107]], "relaxed_in": "r²SCAN", "starting_structure": "a calculated one from the Alexandria database"}, "values": {"unscreened_plasma_energy_of_free_electrons_eV": 2.27, "polarisation_of_plasmon_and_onset": "none, as they are those of the mean ε", "lowest_plasmon_eV": 15.34, "interband_onset_eV": null, "reflectance_percent": {"450 nm": 59, "550 nm": 58, "633 nm": 59, "650 nm": 59}, "permittivity_at_633_nm": {"ε1": 4.5, "ε2": 32}, "interband_ε2": {"0.5 eV": 56, "0.75 eV": 31, "1 eV": 30, "1.25 eV": 31, "1.5 eV": 35, "2 eV": 32, "3 eV": 18, "5 eV": 7.6}, "colour_CIELAB": {"L*": 81, "a*": 1, "b*": 0, "C*": 1}, "sunlight_absorbed_by_an_opaque_piece_percent": 42, "daylight_through_a_10_nm_film_percent": 15, "width_of_hyperbolic_range_eV": 0.0, "absorption_of_a_small_sphere_in_water_um2_per_um3": {"400 to 700 nm": 11, "700 to 1350 nm": 3.3}, "mean_interband_ε2_from_800_to_2500_nm": 33}, "ground_state": {"method": "r²SCAN", "program": "dft", "energy_above_hull_meV_per_atom": 71, "magnetic_order": "none"}, "notes_on_the_results": {"notes": ["The free electrons' plasma energy is 2.27 eV (2.3 across c and 2.2 along c). The mean ε₁ first rises through zero at 0.61 eV, but with an ε₂ of 39 that is too damped to count as a plasmon. The lowest zero that is sharp, or has little loss, is the plasmon at 15.34 eV.", "Up to 8 eV, the mean ε₂ of the transitions between bands has a local peak of 35 at 1.5 eV. It is already over 1 at 0.3 eV, the lowest energy that is looked at, so no onset is given. A clear window, in which it stays under 1 just above the plasmon, is looked for only where the plasmon lies under 5 eV.", "At 633 nm, depending on the polarisation, it reflects 61% across c and 54% along c, a contrast of 8 points by the unrounded values.", "The absorption of a small sphere of it in water has no strong, clear peak between 0.5 and 5 eV, but rises to 70 μm² per μm³ by 5 eV. The sphere's plasmon needs ε₁ near −3.5 and a small ε₂.", "From 2.10 eV to 3.15 eV, ε₁ is negative for one polarisation and positive for another, and that is the widest of several such stretches. But to count as hyperbolic it has to be larger in size than ε₂ in both, and no such range is 0.05 eV wide. Within that stretch it comes nearest at 2.68 eV, where ε is −6.7 + 24i across c and 3.4 + 19i along c."]}, "run_times": {"this_property": ["r²SCAN single point with independent-particle optics (19 atoms, 6×6×6 k-mesh, 269 bands, k·p interpolation between the k-points): 91 s on 16 vCPUs (Intel Xeon)."]}}